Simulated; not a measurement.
{"formula": "Cu2CdSnSe2S2", "space_group": "Fmm2", "property": "point defect", "of": {"defect": "N on S's site"}, "method": {"name": "HSE06 supercell at one k-point, with the atoms held where r²SCAN left them after a search in PBEsol, and corrected for its size", "program": "VASP 6.6.1, with our DFT code for the band gap and the permittivities, our DFT code for the step to the valence-band top, and pydefect 0.10.1 for the correction", "known_error": "Only two deep acceptors' levels were checked, which were 0.06 and 0.13 eV deeper than measured. Any check of this hybrid's levels against measurement, here or in the notes, used r²SCAN's step from the supercell's highest filled level to the valence-band top. None was repeated with the hybrid's own step, which is used here. That step is calculated in our DFT code, and is taken to be the same in VASP."}, "notes": ["Charges from +1 to −1 were calculated, in a supercell of 48 atoms whose images lie 10.6 Å apart. There, at one mean-value k-point, away from Γ, VASP relaxed nine defect structures with PBEsol, and then, with r²SCAN, the best at each charge that the defect held. A relaxation stops, often at its first step in the second functional, once it is predicted to gain under 4 meV more in the first or 8 meV in the second, and that gain is counted. One that runs out of steps may have up to 50 meV left. The size correction (after Kumagai and Oba) uses a static permittivity of 12.5 to 12.8 by axis, from our DFT code's perturbation theory with r²SCAN. That functional gives this crystal a direct gap of only 0.19 eV, so the permittivity is a rough one, from a coarse k-mesh that avoids the points of high symmetry.", "Only the nearest neighbours are listed, so longer bonds may be left out.", "The remaining notes are on the crystal's structure and ground state.", "r²SCAN puts Cu's and Ag's filled d levels too high, so such a compound's gap is typically 0.6 to 1.1 eV too narrow, and can close."], "caution": "Some of these results are doubtful; see the notes after them.", "structure": {"cell": {"a": 8.08, "b": 8.071, "c": 11.194}, "sites": [["Cu", "8b", 0.25, 0.25, 0], ["Cd", "4a", 0, 0, 0.2282], ["Sn", "4a", 0, 0, 0.7345], ["Se", "8d", 0.2464, 0, 0.8776], ["S", "8c", 0, 0.2393, 0.5976]], "relaxed_in": "r²SCAN", "starting_structure": "a calculated one from the Open Quantum Materials Database"}, "values": {"host_band_gap_eV": 0.86, "stable_charges": [0, -1], "transition_levels": [{"charges": "0/-1", "above_valence_band_eV": null, "below_conduction_band_eV": null}]}, "ground_state": {"method": "r²SCAN", "program": "our DFT code", "energy_above_hull_meV_per_atom": 20, "magnetic_order": "none"}, "notes_on_the_results": {"notes": ["VASP then ran HSE06 on two of the defect's structures and on the perfect cell, with the atoms held. Those are the states that were stable in r²SCAN or might become so, and the hybrid hasn't tested any other charge. The valence-band top is the perfect cell's highest level, moved by HSE06's own step from its k-point to the true top, and the gap of 0.9 eV is HSE06's by our DFT code. These values leave out spin–orbit coupling, which narrows the ground state's gap by 0.02 eV. The step from the perfect cell's highest filled level to the valence-band top is 0.16 eV, by two HSE06 runs in our DFT code on r²SCAN's structures: the perfect supercell at its one k-point, and the crystal's own cell on a k-mesh. Having only one k-point shifts that level, usually downwards through the exact exchange, and counting the step from it cancels that error.", "A carrier that is widely spread in r²SCAN isn't shown to be localised in the hybrid. In so small a cell its exchange with itself and the size correction then make its level too deep, so that isn't settled. In our tests such acceptors came out 0.15 to 0.35 eV deeper than measured.", "As the Fermi level rises through the gap, the defect's charge goes from 0 to −1. (0/−1) isn't settled, and came out 0.18 eV above the valence-band top and 0.67 eV below the conduction-band bottom. No positive state was found to be stable in the gap.", "Counting from the valence-band top, the study from r²SCAN's energies, in the same gap, has (0/−1) shallow, about 0.05 eV from the valence-band top by a hydrogen-like model.", "At a charge of −1, it has 2 Cu at 1.95 Å, 1 Sn at 2.05 Å and 1 Cd at 2.22 Å, where S had 2 Cu at 2.30 Å, 1 Sn at 2.47 Å and 1 Cd at 2.56 Å. At a charge of 0, with one unpaired electron and 59% of the atoms' spin on two Cu and one N, it has 2 Cu at 1.95 Å, 1 Sn at 2.06 Å and 1 Cd at 2.23 Å, where S had 2 Cu at 2.30 Å, 1 Sn at 2.47 Å and 1 Cd at 2.56 Å."]}, "run_times": {"this_property": ["Our DFT code, r²SCAN single point (8 atoms, 4×4×4 k-mesh): 8 s on 4 vCPUs (AMD EPYC).", "Our DFT code, HSE06 single point with band energies, 2 runs (8 atoms, 75 k-points): 71 s (bands at 2 k-points) and 96 s (bands at 4 k-points) on 16 vCPUs (AMD EPYC).", "Our DFT code, HSE06 single point (8 atoms, 75 k-points): 55 s on 16 vCPUs (AMD EPYC).", "Our DFT code, r²SCAN single point with band energies (8 atoms, 5×5×5 k-mesh, bands at 4 k-points): 13 s on 4 vCPUs (AMD EPYC).", "Our DFT code, r²SCAN DFPT permittivity and Born charges with their ground state (8 atoms, 4×4×4 k-mesh): 3.3 min on 16 vCPUs (AMD EPYC).", "Our DFT code, r²SCAN DFPT Γ-point phonons with their ground state (8 atoms, 4×4×4 k-mesh): 11 min on 16 vCPUs (AMD EPYC).", "pydefect, finite-size charge corrections, 9 runs: 2 to 3 s each on 4 vCPUs, summing to 22 s.", "Our DFT code, HSE06 single point of the perfect supercell for the step to the valence-band top (48 atoms, 1 k-point): 16 s on 16 vCPUs (Intel Xeon).", "Our DFT code, HSE06 single point with band edges for the step to the valence-band top (8 atoms, 125 k-points): 53 s on 16 vCPUs (Intel Xeon).", "Its runs, timed or not, include those on the perfect crystal, and the semilocal search for the defect's structures."]}}